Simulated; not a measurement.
{"formula": "CuBr", "space_group": "F-43m", "property": "a calculation that gave no result", "of": "the paramagnet's gap, local moments and mass enhancement, from its d electrons' repulsion", "method": {"name": "DFT+DMFT, starting from the crystal as relaxed in r²SCAN", "program": "Quantum ESPRESSO 7.5", "settings": {"double_counting": "following", "bands": "pbesol", "kelvin": 600, "anion_u": true}, "in_general": "Dynamical mean-field theory solves open d shells' density–density repulsion by quantum Monte Carlo, without magnetic order, spin–orbit coupling or correlations between atoms. It starts from DFT, with a fixed U lowering anions' p levels. U is from linear response (±0.5 eV), and J 70% of the atom's. Gaps are mostly within 1 eV of measurement (Fe₂O₃'s is nearly doubled), γ within about threefold. Some Mott insulators stay metallic. This calculation starts from PBEsol's bands. In our tests its gaps on r²SCAN's and PBEsol's bands differed by up to about 0.8 eV, either way. On r²SCAN's its γ was lower in 9 of 10 metals, typically by 15%, and so further below measurement in 8. On r²SCAN's bands over a third of the high-spin oxides of Mn, Fe and Co didn't settle, and so got no values. On PBEsol's, the fluoride MnF₂'s gap is 2 to 4 eV too narrow. Quantum ESPRESSO gives the bands and U. TRIQS gives the orbitals and lattice sums, and w2dynamics the Monte Carlo, which TRIQS repeats. Our own scripts run the loop, fit the self-energy, and derive gaps, masses and γ."}, "notes": ["Its times may leave out other runs that it had begun."], "structure": {"cell": {"a": 5.656}, "sites": [["Cu", "4a", 0, 0, 0], ["Br", "4c", 0.25, 0.25, 0.25]], "relaxed_in": "r²SCAN", "starting_structure": "a measured one from the Crystallography Open Database"}, "notes_on_the_results": {"notes": ["In PBEsol without spin, the d shell of Cu has under 0.25 states in the nearest 1.5 eV of the filled bands or of the empty ones. That is this method's cut-off, so it finds no open shell to correlate."]}, "run_times": {"this_calculation": ["Quantum ESPRESSO, PBEsol ground state with its orbital projections (2 atoms): 5 s on 16 vCPUs (AMD EPYC)."]}}